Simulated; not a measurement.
{"formula": "C24H32N2O4", "space_group": "P-1", "property": "electric field gradients and quadrupole couplings", "method": {"name": "r²SCAN+rVV10", "program": "dft", "known_error": "In our tests on 74 crystals, 83 quadrupole couplings of various elements lay typically 10% from the measured ones, and within 25% four times in five, though small ones can be far off."}, "notes": ["The gradients are for atoms at rest. Vzz is the tensor's principal value of largest size. A coupling is the size of eQVzz/h, for the isotope's tabulated quadrupole moment Q (Stone, IAEA, INDC(NDS)-0833, 2021). A site's number counts its element's sites in the structure's order.", "Our tests had no ²H, and no ¹⁴N in a molecule. Where water or a CH₃, NH₃ or NH₄ group turns, a measured coupling is an average, and can be far smaller.", "The remaining notes are on the crystal's structure and ground state.", "In a crystal of molecules, the gap in r²SCAN+rVV10 was typically 35 to 45% narrower than by G₀W₀ in our tests."], "caution": "Some of these results are doubtful; see the notes after them.", "values": {"sites": {"C1": {"Vzz_1e21_V_per_m2": 4.43, "asymmetry": 0.06}, "C2": {"Vzz_1e21_V_per_m2": 0.47, "asymmetry": 0.84}, "C3": {"Vzz_1e21_V_per_m2": -0.5, "asymmetry": 0.26}, "C4": {"Vzz_1e21_V_per_m2": -2.91, "asymmetry": 0.52}, "C5": {"Vzz_1e21_V_per_m2": -2.87, "asymmetry": 0.04}, "C6": {"Vzz_1e21_V_per_m2": 0.64, "asymmetry": 0.71}, "C7": {"Vzz_1e21_V_per_m2": 2.59, "asymmetry": 0.14}, "C8": {"Vzz_1e21_V_per_m2": 2.2, "asymmetry": 0.25}, "C9": {"Vzz_1e21_V_per_m2": 1.49, "asymmetry": 0.6}, "C10": {"Vzz_1e21_V_per_m2": 3.5, "asymmetry": 0.15}, "C11": {"Vzz_1e21_V_per_m2": 2.53, "asymmetry": 0.34}, "C12": {"Vzz_1e21_V_per_m2": 2.64, "asymmetry": 0.22}, "H1": {"Vzz_1e21_V_per_m2": 2.7, "asymmetry": 0.02, "isotope": "2H", "quadrupole_coupling_size_MHz": 0.187, "highest_NQR_line_MHz": 0.141}, "H2": {"Vzz_1e21_V_per_m2": 2.68, "asymmetry": 0.02, "isotope": "2H", "quadrupole_coupling_size_MHz": 0.185, "highest_NQR_line_MHz": 0.14}, "H3": {"Vzz_1e21_V_per_m2": 2.58, "asymmetry": 0.06, "isotope": "2H", "quadrupole_coupling_size_MHz": 0.178, "highest_NQR_line_MHz": 0.136}, "H4": {"Vzz_1e21_V_per_m2": 2.59, "asymmetry": 0.07, "isotope": "2H", "quadrupole_coupling_size_MHz": 0.179, "highest_NQR_line_MHz": 0.137}, "H5": {"Vzz_1e21_V_per_m2": 1.82, "asymmetry": 0.32, "isotope": "2H", "quadrupole_coupling_size_MHz": 0.125, "highest_NQR_line_MHz": 0.104}, "H6": {"Vzz_1e21_V_per_m2": 2.68, "asymmetry": 0.03, "isotope": "2H", "quadrupole_coupling_size_MHz": 0.185, "highest_NQR_line_MHz": 0.14}, "H7": {"Vzz_1e21_V_per_m2": 2.71, "asymmetry": 0.03, "isotope": "2H", "quadrupole_coupling_size_MHz": 0.188, "highest_NQR_line_MHz": 0.142}, "H8": {"Vzz_1e21_V_per_m2": 2.88, "asymmetry": 0.04, "isotope": "2H", "quadrupole_coupling_size_MHz": 0.199, "highest_NQR_line_MHz": 0.151}, "H9": {"Vzz_1e21_V_per_m2": 2.91, "asymmetry": 0.06, "isotope": "2H", "quadrupole_coupling_size_MHz": 0.201, "highest_NQR_line_MHz": 0.154}, "H10": {"Vzz_1e21_V_per_m2": 2.83, "asymmetry": 0.03, "isotope": "2H", "quadrupole_coupling_size_MHz": 0.195, "highest_NQR_line_MHz": 0.148}, "H11": {"Vzz_1e21_V_per_m2": 2.78, "asymmetry": 0.03, "isotope": "2H", "quadrupole_coupling_size_MHz": 0.192, "highest_NQR_line_MHz": 0.146}, "H12": {"Vzz_1e21_V_per_m2": 2.81, "asymmetry": 0.06, "isotope": "2H", "quadrupole_coupling_size_MHz": 0.194, "highest_NQR_line_MHz": 0.148}, "H13": {"Vzz_1e21_V_per_m2": 2.95, "asymmetry": 0.08, "isotope": "2H", "quadrupole_coupling_size_MHz": 0.204, "highest_NQR_line_MHz": 0.157}, "H14": {"Vzz_1e21_V_per_m2": 2.66, "asymmetry": 0.05, "isotope": "2H", "quadrupole_coupling_size_MHz": 0.184, "highest_NQR_line_MHz": 0.14}, "H15": {"Vzz_1e21_V_per_m2": 2.63, "asymmetry": 0.06, "isotope": "2H", "quadrupole_coupling_size_MHz": 0.182, "highest_NQR_line_MHz": 0.139}, "H16": {"Vzz_1e21_V_per_m2": 2.59, "asymmetry": 0.06, "isotope": "2H", "quadrupole_coupling_size_MHz": 0.179, "highest_NQR_line_MHz": 0.137}, "O1": {"Vzz_1e21_V_per_m2": 17.1, "asymmetry": 0.71, "isotope": "17O", "quadrupole_coupling_size_MHz": 10.6, "highest_NQR_line_MHz": 2.94}, "O2": {"Vzz_1e21_V_per_m2": 13.3, "asymmetry": 0.32, "isotope": "17O", "quadrupole_coupling_size_MHz": 8.24, "highest_NQR_line_MHz": 2.42}, "N": {"Vzz_1e21_V_per_m2": -7.25, "asymmetry": 0.06, "Vzz_axis": "at 54° to its shortest bond (to C)", "isotope": "14N", "quadrupole_coupling_size_MHz": 3.58, "highest_NQR_line_MHz": 2.74}}}, "structure": {"cell": {"a": 6.834, "b": 6.809, "c": 11.544, "alpha": 90.24, "beta": 99.54, "gamma": 103.19}, "sites": [["C", "2i", 0.032, 0.2842, 0.4298], ["C", "2i", 0.0943, 0.7884, 0.9289], ["C", "2i", 0.1052, 0.9813, 0.9987], ["C", "2i", 0.1964, 0.0135, 0.6628], ["C", "2i", 0.218, 0.1958, 0.7274], ["C", "2i", 0.2584, 0.3737, 0.4482], ["C", "2i", 0.3027, 0.7502, 0.9224], ["C", "2i", 0.3689, 0.9551, 0.6405], ["C", "2i", 0.4147, 0.3162, 0.7688], ["C", "2i", 0.4367, 0.5042, 0.8339], ["C", "2i", 0.4133, 0.7476, 0.2542], ["C", "2i", 0.4355, 0.9256, 0.3177], ["H", "2i", 0.0059, 0.6597, 0.9693], ["H", "2i", 0.0121, 0.7942, 0.8393], ["H", "2i", 0.0254, 0.7331, 0.4867], ["H", "2i", 0.0524, 0.6224, 0.6265], ["H", "2i", 0.1036, 0.3837, 0.7962], ["H", "2i", 0.1832, 0.9734, 0.089], ["H", "2i", 0.197, 0.1101, 0.9601], ["H", "2i", 0.2929, 0.5261, 0.4877], ["H", "2i", 0.2626, 0.6547, 0.2214], ["H", "2i", 0.3131, 0.3839, 0.3643], ["H", "2i", 0.3413, 0.2824, 0.5058], ["H", "2i", 0.3019, 0.9728, 0.3354], ["H", "2i", 0.3532, 0.8168, 0.5896], ["H", "2i", 0.3871, 0.7445, 1.0114], ["H", "2i", 0.3933, 0.8745, 0.8799], ["H", "2i", 0.4078, 0.4034, 0.1379], ["O", "2i", 0.001, 0.9102, 0.6275], ["O", "2i", 0.0503, 0.2501, 0.747], ["N", "2i", 0.28, 0.5604, 0.8575]], "relaxed_in": "r²SCAN+rVV10", "starting_structure": "a measured one from the Crystallography Open Database"}, "ground_state": {"method": "r²SCAN+rVV10", "program": "dft", "energy_above_hull_meV_per_atom": 160, "magnetic_order": "none"}, "notes_on_the_results": {"notes": ["By Löwdin's projections, N's p orbital along the axis of Vzz holds 1.52 electrons, and the two across it 1.19 each on average. These counts move charge from anions to cations, so they compare only between sites with like neighbours, and to about 0.03 electron. In our tests such counts followed large changes of a gradient, but not always those of about 10%.", "Where the asymmetry is near 1, Vzz's sign and axis say little.", "The remaining notes are on the crystal's structure and ground state.", "Its volume ends 6% smaller than in the measured structure from which it began. The calculation leaves out thermal and zero-point expansion."]}, "run_times": {"this_property": ["r²SCAN+rVV10 single point with electric field gradients (62 atoms, 90 k-points): 44 s on 16 vCPUs (Intel Xeon).", "r²SCAN+rVV10 single point (62 atoms, 90 k-points): 73 s on 16 vCPUs (Intel Xeon).", "Together these used 31 vCPU-minutes."]}}